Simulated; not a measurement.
{"formula": "OsO3F2", "space_group": "P2_1/c", "property": "Mössbauer parameters", "of": {"nucleus": "189Os"}, "method": {"name": "r²SCAN+rVV10", "program": "dft", "known_error": "These runs use's own PAW data, which differ from the ground state's."}, "notes": ["The parameters are for atoms at rest. Velocities are for the γ ray of 36.2 keV. The coupling is eQVzz, for the ground level's tabulated quadrupole moment Q of +860 mb (Stone, IAEA, INDC(NDS)-0833, 2021).", "The isomer shift is against a source of ¹⁸⁹Ir, from the density at the nucleus by a straight line that is fitted to the measured shifts of 5 sites. So few sites, none of them in an alloy, make the known error itself unsure, and three of them are complex ions, which we calculated in salts of our own choice. We haven't compared this nucleus's calculated couplings with measured ones.", "Spin–orbit coupling is left out, which can move the gradients at and beside Os. In our tests it moved some heavy elements' by next to nothing, and Bi's in Bi₂Se₃ by over half.", "The remaining notes are on the crystal's structure and ground state.", "The gap in r²SCAN+rVV10 is typically 20 to 30% too narrow, by our tests."], "structure": {"cell": {"a": 5.323, "b": 4.856, "c": 11.942, "beta": 98.97}, "sites": [["Os", "4e", 0.1982, 0.2219, 0.3664], ["O", "4e", 0.2453, 0.096, 0.9878], ["O", "4e", 0.3401, 0.581, 0.9044], ["O", "4e", 0.4033, 0.1305, 0.7903], ["F", "4e", 0.0481, 0.043, 0.2082], ["F", "4e", 0.1305, 0.6069, 0.1134]], "relaxed_in": "r²SCAN+rVV10", "starting_structure": "a calculated one from the Materials Project"}, "values": {"sites": {"Os": {"isomer_shift_mm_per_s": -2.93, "quadrupole_coupling_mm_per_s": -26.51, "Vzz_1e21_V_per_m2": -37.2, "asymmetry": 0.38, "Vzz_axis": "towards a neighbouring O"}}}, "ground_state": {"method": "r²SCAN+rVV10", "program": "dft", "energy_above_hull_meV_per_atom": 0, "magnetic_order": "none"}, "notes_on_the_results": {"notes": ["By Löwdin's projections in the DFT code, Os's d orbitals hold 5.30 electrons, and dxy + dx²−y² − (dxz + dyz)/2 − dz² is 0.00, with z along the axis of Vzz. These counts move charge from anions to cations, so they compare only between sites with like neighbours, and to about 0.03 electron. A positive imbalance makes Vzz more positive, but uneven p orbitals, which aren't counted, often outweigh it."]}, "run_times": {"this_property": ["r²SCAN+rVV10 single point with electric field gradients (24 atoms, 120 k-points): 46 s on 4 vCPUs (Intel Xeon).", "r²SCAN+rVV10 single point (24 atoms, 120 k-points): 15 s on 16 vCPUs (AMD EPYC).", "Together these used 7.1 vCPU-minutes."]}}